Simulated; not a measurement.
{"formula": "CoPt(NH3)4(C2O4)2·4H2O", "space_group": "I222", "property": "band gap and magnetic moments under pressure", "method": {"name": "r²SCAN+U+rVV10 (U = 2.3 eV on Co), from cells of slightly less and more volume with the shape and atoms relaxed, at 0 K", "program": "dft", "known_error": "In our tests of r²SCAN on nine mostly stiff crystals without moments, the gap's dE/d ln V was on average 1.0 eV from the measured one and its dE/dP 7 meV per GPa, though a soft crystal's error per GPa can be many times that, and those tests say nothing of a magnet's slopes."}, "notes": ["Its molecules, chains or layers are only weakly bound to one another, so the modulus, and any slope per GPa, is rough.", "The slopes leave out spin–orbit coupling, which can change them.", "The remaining notes are on the crystal's structure and ground state.", "In our tests on oxides, the gap in r²SCAN with a U missed measured ones by 0.5 eV on average, and was about as often too wide as too narrow.", "With spin–orbit coupling a gap in r²SCAN+U+rVV10 is usually too narrow, so it needn't be nearer the real one than the gap without.", "r²SCAN+U+rVV10 can choose the wrong magnetic order, or give one to a crystal that really has none."], "caution": "Some of these results are doubtful; see the notes after them.", "structure": {"cell": {"a": 7.085, "b": 7.077, "c": 15.076}, "sites": [["N", "8k", 0.2074, 0.0025, 0.405], ["H", "8k", 0.0056, 0.3895, 0.3138], ["H", "8k", 0.1395, 0.4983, 0.5541], ["H", "8k", 0.1491, 0.0182, 0.3434], ["H", "8k", 0.2007, 0.387, 0.9125], ["H", "8k", 0.2124, 0.3821, 0.0959], ["Co", "2a", 0, 0, 0], ["Pt", "2c", 0, 0, 0.5], ["C", "8k", 0.0061, 0.11, 0.1821], ["O", "4e", 0.2834, 0, 0], ["O", "4j", 0, 0.5, 0.3533], ["O", "8k", 0.0039, 0.1899, 0.1068], ["O", "8k", 0.0176, 0.1884, 0.2555]], "relaxed_in": "r²SCAN+U+rVV10 (U = 2.3 eV on Co)", "starting_structure": "a calculated one from the Open Quantum Materials Database"}, "values": {"gap_slope_with_pressure_meV_per_GPa": null, "gap_slope_with_log_volume_eV": null, "least_direct_gap_slope_with_log_volume_eV": null, "log_moment_slope_with_log_volume": -0.02, "hydrostatic_bulk_modulus_GPa": 33.0}, "ground_state": {"method": "r²SCAN+U+rVV10", "program": "dft", "energy_above_hull_meV_per_atom": 47, "band_gap_eV": 3.49, "band_gap_with_spin_orbit_eV": 3.19, "magnetic_order": "ferromagnetic", "kind_of_order_is_decided_in_this_method": false}, "notes_on_the_results": {"notes": ["With 2% less and more volume (steps of 0.02 in ln V), and the shape and atoms relaxed, in the same magnetic order, the pressure changes by +0.71 and −0.61 GPa, which is a bulk modulus of 33.0 GPa. Each 1% of volume changes a by 0.58%, b by 0.32% and c by 0.10%.", "The r²SCAN+U+rVV10 gap changes by −64 meV when squeezed and by +29 meV when stretched. Those make no single slope. The squeezed side alone gives a dE/d ln V of 3.20 eV and the stretched side 1.44, and neither counts as a result.", "The least direct gap changes by −70 meV when squeezed and by +21 meV when stretched. Those make no single slope. The squeezed side alone gives a dE/d ln V of 3.50 eV and the stretched side 1.06, and neither counts as a result.", "The integral of the spin density's size, which is 0.07 μB per atom, changes by +0.04% when squeezed and by −0.04% when stretched, so d ln m/d ln V is −0.02. The net moment doesn't change.", "A small strain leads to a lower energy, so the structure may be unstable, and these results are for it with its symmetry kept.", "The remaining notes are on the crystal's structure and ground state.", "The magnetic order is undecided, since the lowest states are too close to rank with confidence. The spins lie 7.1 Å or more apart and hardly couple, so they would be paramagnetic at all but the lowest temperatures."]}, "run_times": {"this_property": ["r²SCAN+U+rVV10 relaxation in a fixed cell, 8 runs (42 atoms, 120 k-points, spin-polarised): from 39 s (1 step) to 4.2 min (7 steps) on 16 vCPUs, summing to 15 min.", "r²SCAN+U+rVV10 single point with band energies, 3 runs (42 atoms, 120 k-points, bands at 29 k-points, spin-polarised): 20 to 57 s each on 16 vCPUs, summing to 1.9 min.", "Together these used 4.6 vCPU-hours."]}}